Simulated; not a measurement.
{"formula": "C20H28N6O6", "space_group": "P-1", "property": "refractive index and optical absorption", "method": {"name": "r²SCAN+rVV10 by independent particles, moved to HSE06's gap, without excitons, local fields, phonons or spin–orbit coupling", "program": "dft", "known_error": "In our tests on three crystals of molecules or rare-gas atoms the refractive index was 6 to 9% too high, partly because their relaxed cells are denser than the measured ones."}, "notes": ["Local fields, which are strong in a molecule or a molecular ion, would lower the index most along its bonds, and can halve the birefringence, though they hardly changed a carbonate's.", "The onsets rest on HSE06's gap, which is too narrow in such crystals, and leave out excitons, which lower a real edge and so take back much of that error, or reverse it. In our two tests, that gap lay 0.3 and 0.4 eV above the measured edge of absorption.", "Coordinates of k are in the reciprocal axes of the conventional cell.", "The remaining notes are on the crystal's structure and ground state.", "In a crystal of molecules, the gap in r²SCAN+rVV10 was typically 35 to 45% narrower than by G₀W₀ in our tests."], "structure": {"cell": {"a": 4.909, "b": 5.15, "c": 20.157, "alpha": 88.41, "beta": 82.47, "gamma": 90.43}, "sites": [["C", "2i", 0.0036, 0.4692, 0.3337], ["C", "2i", 0.0791, 0.0094, 0.03], ["C", "2i", 0.0811, 0.7063, 0.4357], ["C", "2i", 0.1543, 0.4961, 0.387], ["C", "2i", 0.1661, 0.7458, 0.0554], ["C", "2i", 0.2631, 0.12, 0.2995], ["C", "2i", 0.3206, 0.7577, 0.1161], ["C", "2i", 0.3957, 0.5134, 0.8108], ["C", "2i", 0.4157, 0.1518, 0.3523], ["C", "2i", 0.4346, 0.4932, 0.1324], ["H", "2i", -0.0148, 0.6187, 0.0675], ["H", "2i", 0.0459, 0.8926, 0.9292], ["H", "2i", 0.1615, 0.4004, 0.6746], ["H", "2i", 0.1273, 0.7212, 0.7722], ["H", "2i", 0.1834, 0.8256, 0.1593], ["H", "2i", 0.2624, 0.1325, 0.0161], ["H", "2i", 0.2234, 0.902, 0.5106], ["H", "2i", 0.3112, -0.0337, 0.2642], ["H", "2i", 0.2667, 0.3516, 0.1454], ["H", "2i", 0.296, 0.651, 0.0148], ["H", "2i", 0.448, 0.6725, 0.4709], ["H", "2i", 0.4412, 0.5844, 0.9115], ["H", "2i", 0.417, 0.978, 0.6403], ["H", "2i", 0.4898, 0.8996, 0.1068], ["O", "2i", 0.1379, 0.1747, 0.5656], ["O", "2i", 0.2336, 0.7187, 0.8125], ["O", "2i", 0.4084, 0.3531, 0.7671], ["N", "2i", 0.0589, 0.2809, 0.2902], ["N", "2i", 0.2591, 0.7522, 0.4783], ["N", "2i", 0.3626, 0.3395, 0.396]], "relaxed_in": "r²SCAN+rVV10", "starting_structure": "a measured one from the Crystallography Open Database"}, "values": {"refractive_index_at_long_wavelengths": 1.68, "electronic_permittivity": 2.82, "refractive_index_at_589_nm": 1.71, "refractive_index_at_589_nm_by_polarisation": {"at 53° from b": 1.51, "at 38° from a": 1.77, "at 37° from b": 1.83}, "birefringence_at_long_wavelengths": 0.286, "birefringence_at_589_nm": 0.314, "abbe_number": 33, "onset_of_direct_absorption_at_1_per_μm_eV": 4.33, "onset_above_band_gap_eV": 0.22, "onset_of_direct_absorption_at_10_per_μm_eV": 5.02, "direct_absorption_at_589_nm_per_μm": 0, "efficiency_of_an_ideal_solar_cell_0.5_μm_thick_by_direct_absorption_percent": 0.0}, "ground_state": {"method": "r²SCAN+rVV10", "program": "dft", "energy_above_hull_meV_per_atom": 157, "magnetic_order": "none"}, "notes_on_the_results": {"notes": ["Every transition is moved up by 1.25 eV, which makes the least direct gap 4.16 eV, as in HSE06. The band gap in HSE06 is 4.11 eV, and without phonons nothing is absorbed between the two.", "The transition across r²SCAN+rVV10's least direct gap, at the zone-boundary point k = (0, 0.5, 0.5), is weak: its Kane energy 2|p|²/m is 0.06 eV, as a mean over polarisations. That is summed over the 2 transitions within about 0.03 eV of the lowest. The first transition at that point whose mean Kane energy is 1 eV or more lies 1.02 eV higher.", "Some polarisation reaches 1 per μm at 4.18 eV, and at 4.77 eV all of them do, a spread of 0.59 eV. The first polarisation lies at 38° from a and the last at 43° from b, 82° apart. In between, the strongest absorption falls back to 1.4 per μm, at 4.27 eV.", "Up to 11 eV, the mean ε₂, smoothed by 0.1 eV, has peaks of 2.1 at 5.3 eV, 0.97 at 7.2 eV and 2.4 at 8.3 eV.", "The remaining notes are on the crystal's structure and ground state.", "Its volume ends 9% smaller than in the measured structure from which it began. The calculation leaves out thermal and zero-point expansion."]}, "run_times": {"this_property": ["HSE06 single point with band energies (60 atoms, 30 k-points, bands at 6 k-points): 68 s on 32 vCPUs (Intel Xeon).", "r²SCAN+rVV10 single point with independent-particle optics (60 atoms, 36 k-points, 219 bands, k·p interpolation between the k-points): 37 s on 16 vCPUs (AMD EPYC).", "r²SCAN+rVV10 single point with independent-particle optics (60 atoms, 36 k-points, 1 k-point for the optics, 81 empty bands): 25 s on 16 vCPUs (AMD EPYC).", "Together these used 53 vCPU-minutes."]}}